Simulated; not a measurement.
{"formula": "PtVO4", "space_group": "I4_1md", "property": "orbital make-up of the electronic states", "method": {"name": "r²SCAN, with Löwdin's projections of the states", "program": "our DFT code", "known_error": "In our tests on 61 crystals, our DFT code and VASP agreed within 0.05 eV on a centre and 1 point on a share nine times in ten, but another choice of orbitals often changes a share by 10 to 60% of itself, and typically moves a centre by 0.1 eV, or by 0.3 for an early metal's d and 0.7 for a metal's p."}, "notes": ["Our DFT code projects the states on free atoms' orbitals, made orthogonal by Löwdin's method, and our own script averages over energy, so counts and shares are approximate.", "A shell's centre is the mean energy of the middle 80% of its filled states, over all its element's atoms, and its marks are the means around their 10% and 90% points. Its count includes its share of the bonds, so a formally empty shell has one too.", "What a shell has below the lowest energy that is counted, as in the 2s bands of N, O and F, is left out, so its count can be short.", "Energies are from the valence-band top, and states are counted down to −12 eV. A shell may have gaps between its marks, so its centre is a mean and needn't be a level. Weight in a distant band can pull a mark far out, and the centre too.", "The shares of the highest filled and the lowest empty state are means over any states that are degenerate with them. Those within 0.3 eV can differ, since a flatter band nearby can outweigh that state.", "The rest of the states lies in shells that aren't named, such as most elements' outer s, or in no orbital, as between the atoms. Most metals' empty p shells aren't projected on, so their neighbours' counts and shares take in part of that weight.", "These states are calculated without spin–orbit coupling, which would split Pt 5d.", "The remaining notes are on the crystal's structure and ground state.", "r²SCAN can choose the wrong magnetic order, or give one to a crystal that really has none."], "caution": "The crystal's structure or ground state is in some doubt; see the notes after the results.", "values": {"filled_shells": {"Pt 5d": {"electrons_per_atom": 7.5, "centre_eV": -4.37, "lower_mark_eV": -7.7, "upper_mark_eV": -1.0}, "V 3d": {"electrons_per_atom": 3.0, "centre_eV": -3.21, "lower_mark_eV": -6.8, "upper_mark_eV": -0.2}, "O 2p": {"electrons_per_atom": 4.9, "centre_eV": -4.37, "lower_mark_eV": -7.4, "upper_mark_eV": -1.5}}, "shares_within_0.3_eV_of_the_valence_band_top_percent": {"V 3d": 72, "O 2p": 17, "Pt 5d": 8, "the rest": 3}, "shares_within_0.3_eV_of_the_conduction_band_bottom_percent": {"V 3d": 72, "O 2p": 20, "Pt 5d": 6, "the rest": 2}, "shares_of_the_highest_filled_state_percent": {"V 3d": 76, "O 2p": 18, "Pt 5d": 4, "the rest": 3}, "shares_of_the_lowest_empty_state_percent": {"V 3d": 82, "O 2p": 14, "Pt 5d": 3, "the rest": 2}}, "structure": {"cell": {"a": 6.37, "c": 6.118}, "sites": [["Pt", "4a", 0, 0, 0], ["V", "4a", 0, 0, 0.4966], ["O", "8b", 0, 0.3026, 0.5043], ["O", "8b", 0, 0.3102, 0.9894]], "relaxed_in": "r²SCAN", "starting_structure": "a calculated one from the Open Quantum Materials Database"}, "ground_state": {"method": "r²SCAN", "program": "our DFT code", "energy_above_hull_meV_per_atom": 36, "magnetic_order": "antiferromagnetic"}, "notes_on_the_results": {"notes": ["The remaining notes are on the crystal's structure and ground state.", "Without a U, the gap in r²SCAN of a compound with moments on an open d shell can be several times too narrow."]}, "run_times": {"this_property": ["Our DFT code, r²SCAN single point with density of states (24 atoms, 144 k-points, 847-point k-mesh for the density of states, spin-polarised): 1.7 min on 16 vCPUs (AMD EPYC)."]}}